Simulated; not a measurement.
{"formula": "Ca4AuSn8", "space_group": "Pmm2", "property": "Mössbauer parameters", "of": {"nucleus": "119Sn"}, "method": {"name": "r²SCAN", "program": "dft", "known_error": "In our tests its isomer shifts missed 27 measured ones by 0.12 mm/s on average, and its splittings were typically a quarter off, and too large for tin(II)."}, "notes": ["The parameters are for atoms at rest. Velocities are for the γ ray of 23.87 keV. The splitting has the sign of eQVzz, for the excited level's tabulated quadrupole moment Q of −132 mb (Stone, IAEA, INDC(NDS)-0833, 2021). A site's number counts its element's sites in the structure's order.", "The isomer shift is against CaSnO₃ or SnO₂, from the density at the nucleus by a straight line that is fitted to the measured shifts of 27 sites. How well it ranks similar crystals hasn't been tested.", "Spin–orbit coupling is left out, which can move the gradients at and beside Au and Sn. In our tests it moved some heavy elements' by next to nothing, and Bi's in Bi₂Se₃ by over half.", "Where the asymmetry is near 1, the signs and Vzz's axis say little.", "The remaining notes are on the crystal's structure and ground state.", "r²SCAN puts grey tin, the reference for Sn, about 0.1 eV per atom too far below white tin, the metal (against the real difference in Mehl et al., arXiv:2010.07168). So a metal's formation energy can be about 0.1 eV too high for each Sn atom, as our fit to measured intermetallics also finds, with a wide scatter. That changes its energy above the hull only where elemental Sn is a competing phase."], "caution": "Some of these results are doubtful; see the notes after them.", "values": {"sites": {"Sn1": {"isomer_shift_mm_per_s": 2.48, "quadrupole_splitting_mm_per_s": 0.55, "Vzz_1e21_V_per_m2": -6.57, "asymmetry": 0.27, "Vzz_axis": "along c"}, "Sn2": {"isomer_shift_mm_per_s": 1.97, "quadrupole_splitting_mm_per_s": -0.78, "Vzz_1e21_V_per_m2": 8.35, "asymmetry": 0.92, "Vzz_axis": "along a"}, "Sn3": {"isomer_shift_mm_per_s": 2.28, "quadrupole_splitting_mm_per_s": -1.32, "Vzz_1e21_V_per_m2": 15.4, "asymmetry": 0.43, "Vzz_axis": "along c"}, "Sn4": {"isomer_shift_mm_per_s": 2.34, "quadrupole_splitting_mm_per_s": 1.1, "Vzz_1e21_V_per_m2": -13.1, "asymmetry": 0.32, "Vzz_axis": "along c"}, "Sn5": {"isomer_shift_mm_per_s": 2.38, "quadrupole_splitting_mm_per_s": -1.3, "Vzz_1e21_V_per_m2": 14.5, "asymmetry": 0.71, "Vzz_axis": "along c"}, "Sn6": {"isomer_shift_mm_per_s": 2.33, "quadrupole_splitting_mm_per_s": 1.21, "Vzz_1e21_V_per_m2": -13.6, "asymmetry": 0.69, "Vzz_axis": "along c"}, "Sn7": {"isomer_shift_mm_per_s": 2.31, "quadrupole_splitting_mm_per_s": 1.35, "Vzz_1e21_V_per_m2": -14.7, "asymmetry": 0.82, "Vzz_axis": "along b"}, "Sn8": {"isomer_shift_mm_per_s": 2.51, "quadrupole_splitting_mm_per_s": null}}, "mean_isomer_shift_mm_per_s": 2.32}, "structure": {"cell": {"a": 4.437, "b": 4.564, "c": 17.742}, "sites": [["Ca", "1a", 0, 0, 0], ["Ca", "1b", 0, 0.5, 0.4781], ["Ca", "1c", 0.5, 0, 0.1926], ["Ca", "1d", 0.5, 0.5, 0.6916], ["Au", "1a", 0, 0, 0.7575], ["Sn", "1a", 0, 0, 0.3332], ["Sn", "1a", 0, 0, 0.6082], ["Sn", "1b", 0, 0.5, 0.1578], ["Sn", "1b", 0, 0.5, 0.8551], ["Sn", "1c", 0.5, 0, 0.5005], ["Sn", "1c", 0.5, 0, 0.8569], ["Sn", "1d", 0.5, 0.5, 0.0506], ["Sn", "1d", 0.5, 0.5, 0.3389]], "relaxed_in": "r²SCAN", "starting_structure": "a calculated one from the Alexandria database"}, "ground_state": {"method": "r²SCAN", "program": "dft", "energy_above_hull_meV_per_atom": 117, "magnetic_order": "none"}, "notes_on_the_results": {"notes": ["At Sn1, a coarser mesh of k-points changes the quadrupole splitting by 0.07 mm/s.", "At Sn2, a coarser mesh of k-points changes the quadrupole splitting by 0.04 mm/s.", "At Sn8 the quadrupole splitting comes out as 0.18 mm/s in size. That isn't given as a value, since a coarser mesh of k-points changes it by 0.09 mm/s.", "By Löwdin's projections, Sn3's valence shell holds 1.49 s and 2.84 p electrons, of which the p orbital along the axis of Vzz holds 0.81 electrons, and the two across it 1.02 each on average; Sn5's valence shell holds 1.50 s and 2.74 p electrons, of which the p orbital along the axis of Vzz holds 0.78 electrons, and the two across it 0.98 each on average; Sn7's valence shell holds 1.51 s and 2.87 p electrons, of which the p orbital along the axis of Vzz holds 1.15 electrons, and the two across it 0.86 each on average. These counts move charge from anions to cations, so they compare only between sites with like neighbours, and to about 0.03 electron. In our tests such counts followed large changes of a gradient, but not always those of about 10%. In a few test crystals an s electron was worth about +3.6 mm/s of shift, and a p electron −0.4."]}, "run_times": {"this_property": ["r²SCAN single point with electric field gradients, 2 runs (13 atoms): 19 s (256 k-points) and 23 s (504 k-points) on 16 vCPUs (AMD EPYC).", "r²SCAN single point (13 atoms, 256 k-points): 67 s on 16 vCPUs (Intel Xeon).", "Together these used 29 vCPU-minutes."]}}